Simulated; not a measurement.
{"formula": "Nb3AuGa2", "space_group": "Cmmm", "property": "electric field gradients and quadrupole couplings", "method": {"name": "r²SCAN", "program": "dft", "known_error": "These runs use's own PAW data, which differ from the ground state's."}, "notes": ["The gradients are for atoms at rest. Vzz is the tensor's principal value of largest size. A coupling is the size of eQVzz/h, for the isotope's tabulated quadrupole moment Q (Stone, IAEA, INDC(NDS)-0833, 2021). A site's number counts its element's sites in the structure's order.", "Spin–orbit coupling is left out, which can move the gradients at and beside Au. In our tests it moved some heavy elements' by next to nothing, and Bi's in Bi₂Se₃ by over half."], "caution": "Some of these results are doubtful; see the notes after them.", "values": {"sites": {"Nb1": {"Vzz_1e21_V_per_m2": -4.74, "asymmetry": 0.42, "isotope": "93Nb", "quadrupole_coupling_size_MHz": 36.6, "highest_NQR_line_MHz": 6.02}, "Nb2": {"Vzz_1e21_V_per_m2": 4.8, "asymmetry": 0.84, "isotope": "93Nb", "quadrupole_coupling_size_MHz": 37.2, "highest_NQR_line_MHz": 5.82}, "Au": {"Vzz_1e21_V_per_m2": -29.0, "asymmetry": 0.27, "Vzz_axis": "along c", "isotope": "197Au", "quadrupole_coupling_size_MHz": 383, "highest_NQR_line_MHz": 194}, "Ga": {"Vzz_1e21_V_per_m2": -8.86, "asymmetry": 0.13, "isotope": "69Ga", "quadrupole_coupling_size_MHz": 36.7, "highest_NQR_line_MHz": 18.4}}}, "structure": {"cell": {"a": 4.07, "b": 11.577, "c": 4.258}, "sites": [["Nb", "2a", 0, 0, 0], ["Nb", "4i", 0, 0.3301, 0], ["Au", "2c", 0.5, 0, 0.5], ["Ga", "4j", 0, 0.1635, 0.5]], "relaxed_in": "r²SCAN", "starting_structure": "a calculated one from the Alexandria database"}, "ground_state": {"method": "r²SCAN", "program": "dft", "energy_above_hull_meV_per_atom": 85, "magnetic_order": "none"}, "notes_on_the_results": {"notes": ["By Löwdin's projections in the DFT code, Au's d orbitals hold 9.46 electrons, and dxy + dx²−y² − (dxz + dyz)/2 − dz² is +0.02, with z along the axis of Vzz. These counts move charge from anions to cations, so they compare only between sites with like neighbours, and to about 0.03 electron. A positive imbalance makes Vzz more positive, but uneven p orbitals, which aren't counted, often outweigh it.", "The gradient at Au is less sure than the known error says. Those of linear gold(I) were 11 to 38% too small, and those of square-planar gold(III) up to 1.9 mm/s off, most of all where the measured one is near zero.", "At Nb1, Nb2 and Ga, a coarser mesh of k-points may change the gradient by up to a quarter, or by 0.04 × 10²¹ V/m² where it is small.", "Where the asymmetry is near 1, Vzz's sign and axis say little."]}, "run_times": {"this_property": ["r²SCAN single point with electric field gradients (6 atoms, 3,900 k-points): 57 s on 4 vCPUs (Intel Xeon).", "r²SCAN single point with electric field gradients on a coarser k-mesh as a check (6 atoms, 1,920 k-points): 36 s on 4 vCPUs (Intel Xeon).", "r²SCAN single point (6 atoms, 864 k-points): 26 s on 4 vCPUs (AMD EPYC).", "Together these used 7.9 vCPU-minutes."]}}